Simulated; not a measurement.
{"property": "cleavage", "host": "Mo", "host_structure": "bcc", "plane": "(1 1 0)", "series": ["The cleavage of bcc Mo", "The cleavage of bcc crystals on (1 1 0)"], "definition": "The work of separation is the energy to part the crystal at a cut, per unit area, and so is the sum of the two new faces' energies. The rigid one moves the two sides apart with no atom relaxed, and the traction is its slope with the opening. The cut is the one with the lowest relaxed work that was found in the plane's own cell, and the lowest work also counts any wider cell that was searched. Griffith's toughness is the stress intensity at which a sharp mode-I crack on this plane releases the lowest work, by anisotropic elasticity in plane strain. It is given as a range over the directions of the crack's front. It leaves out lattice trapping and plastic flow, so a ductile metal's real toughness is far higher. The z axis is the plane's normal, so a slab's upper face is (1 1 0).", "method": "r²SCAN in VASP 6.6.1 (a patched build), on 7 atoms that are 15.6 Å thick, in a cell of 2.73 × 2.73 Å at 109°, with about 12.5 Å of vacuum once they're apart. The learned potential PET-MAD ranked 1 cut of the plane's own cell, and searched the lowest for other forms, in 32 relaxations from shakes and bursts of heat. It searched 2 doubled cells and the 2×2 one likewise, for reconstructions and stepped cuts, in 275 more. r²SCAN then relaxed the starts that are listed, and every value and structure here is DFT's. No atom was added or removed, and a reconstruction of a longer period would be missed. Proposed forms in which a layer peels off, or a whole dense plane of a clean face slides onto other sites, were left out, since in a metastable crystal they begin another phase. The slab's middle, with 1 of its atoms, was held as in the crystal. The rest was relaxed on 169 k-points, and the energy is on 441 k-points, with Methfessel–Paxton smearing of 0.16 eV and, where its faces differ, a dipole correction. A relaxation had that only if the slab has a gap and its two vacuum levels differ by over 1 eV. The closed cell has the same points in the plane, and its cut was opened by lengthening its third vector, with fewer points along that as it opens, which can move the curve's tail by up to 3% of the work. All values are from plane waves to 600 eV and the PAW dataset Mo_sv_GW. Stresses were corrected for the basis's Pulay stress. Moments, parallel on each face, were tried on any d elements among the atoms that lose bonds. A magnetic state is given if it's over 4 meV lower, so where moments are just setting in, a traction can be too high by a few per cent of the peak. PBEsol, RPBE and r²SCAN+rVV10 repeated the key energies, and the traction at r²SCAN's peak, as single points on its structures, strained to their own lattices, but for r²SCAN+rVV10, which is on r²SCAN's. The other functionals had the starting moments of r²SCAN's magnetic states, and tried no others. Bader's charges are from critic2. Neighbours are listed out to 3.33 Å, or to 1.22 times the nearest one's distance if that is more, and gaps are those on the k-mesh. There is no spin–orbit coupling, zero-point motion or temperature.", "known_errors": "The main method missed its check against published measurements, most of them taken from abstracts or at second hand: Griffith's toughness was off by 64% (1.3 MPa√m) at the median of 12 measured planes of metallic crystals, and too low in 9, as plastic flow adds to the real one, and the order was right in 60% of the pairs whose measurements differ by over 30%. The plane of lowest toughness was one that is seen to cleave most readily in 36 of 47 crystals. In a sample of planes, a finer k-mesh or a thicker slab moved the work by under 1%, but by 3% where a face reconstructs deeply. Single points in a second code, our DFT code, on the same structures gave most works within 2%, and all within about 4%. With dispersion a slab still attracts its images: twice the vacuum raised such functionals' works by up to 0.013 J/m², which is 3% of a layered crystal's. A harder search of the wider cells was then added wherever a wider form competes, except in metallic elements, but such a plane may have a still lower one. The traction is that of the cut of the lowest rigid work, and on the learned potential another cut's peak is over 10% lower in 4% of planes.", "rigid_work_of_separation_J_per_m2": {"r2SCAN": 6.2, "PBEsol": 6.41, "RPBE": 5.42, "r2SCAN+rVV10": 6.87}, "relaxed_work_of_separation_J_per_m2": {"r2SCAN": 6.02, "PBEsol": 6.24, "RPBE": 5.25, "r2SCAN+rVV10": 6.68}, "agreement_on_the_lowest_work": "The methods span 1.43 J/m², or 24% of their mean size.", "peak_traction_GPa": {"r2SCAN": 39.3, "PBEsol": 40.2, "RPBE": 35.0, "r2SCAN+rVV10": 41.0}, "agreement_on_the_traction": "The methods span 6 GPa, or 15% of their mean size.", "opening_at_the_peak_r2SCAN_ang": 0.6, "Griffith_toughness_r2SCAN_MPa_sqrt_m": [1.42, 1.48], "stiffness_along_the_normal_r2SCAN_GPa": 427, "cut": {"bonds_broken_in_the_cell": "2 Mo–Mo of 2.73 Å, 2 Mo–Mo of 3.15 Å", "outermost_atoms": "1 Mo on both faces", "gap_between_its_atomic_planes_ang": 2.23, "bonds_broken_per_nm2": 57.0, "rigid_work_per_broken_bond_r2SCAN_eV": 0.68}, "perfect_crystal_r2SCAN": {"space_group": "Im-3m (229)", "conventional_cell_to_which_the_indices_refer": {"a_ang": 3.151}, "atoms": [{"element": "Mo", "neighbours_ang": "8 Mo at 2.729, 6 Mo at 3.151", "bader_charge_e": 0.0}]}, "rigid_opening_r2SCAN": {"columns": ["opening_ang", "energy_J_per_m2", "traction_GPa"], "rows": ["0 | 0.0 | -0.16", "0.15 | 0.181 | 19.7", "0.3 | 0.572 | 31.4", "0.45 | 1.092 | 37.3", "0.6 | 1.669 | 39.3", "0.8 | 2.443 | 37.8", "1.05 | 3.326 | 32.5", "1.4 | 4.307 | 23.6", "1.9 | 5.21 | 13.3", "2.6 | 5.824 | 5.27", "3.6 | 6.109 | 1.31", "apart | 6.197 | –"]}, "starts_on_the_coarser_mesh_r2SCAN": [{"start": "the rigid cut", "work_J_per_m2": 6.02, "ended": "as the one given"}, {"start": "a shake of the best", "work_J_per_m2": 6.02}], "relaxed_slab_r2SCAN": {"work_function_eV": 4.57, "outermost_atoms_of_either_face": [{"element": "Mo", "depth_ang": 0.0, "moved_outwards_ang": -0.09, "moved_sideways_ang": 0.0, "neighbours_ang": "2 Mo at 2.646, 4 Mo at 2.729, 2 Mo at 3.080, 2 Mo at 3.151", "bader_charge_e": -0.06}, {"element": "Mo", "depth_ang": 2.13, "moved_outwards_ang": 0.02, "moved_sideways_ang": 0.0, "neighbours_ang": "2 Mo at 2.646, 4 Mo at 2.729, 2 Mo at 2.740, 2 Mo at 3.080, 4 Mo at 3.156", "bader_charge_e": 0.05}], "structure": {"cell_ang": [[2.729, 0.0, 0.0], [-0.91, 2.573, 0.0], [0.0, 0.0, 25.9]], "atoms_ang": ["Mo 0.910 1.287 6.337", "Mo 1.819 2.573 8.463", "Mo 2.729 3.860 10.704", "Mo 3.639 5.146 12.935", "Mo 4.549 6.433 15.166", "Mo 5.458 7.719 17.407", "Mo 6.368 9.006 19.533"]}}, "run_times": ["r²SCAN relaxation of the crystal, in VASP (1 atoms): 178 s on 16 vCPUs (AMD EPYC).", "a search of cuts and their faces on the learned potential PET-MAD (7 atoms): 66 s on 16 vCPUs (Intel Xeon).", "r²SCAN relaxation of a slab, in VASP (7 atoms): 445 s on 16 vCPUs (AMD EPYC).", "r²SCAN trial of moments, in VASP (7 atoms): 646 s on 16 vCPUs (AMD EPYC).", "r²SCAN relaxation of a slab, from a shake, in VASP (7 atoms): 506 s on 16 vCPUs (Intel Xeon).", "r²SCAN single point of the closed cell, in VASP (7 atoms): 1,722 s on 16 vCPUs (AMD EPYC).", "r²SCAN single point of a slab, in VASP, 2 runs (7 atoms): 793 to 1,707 s each on 16 vCPUs (AMD EPYC).", "r²SCAN single point of a partly opened cut, in VASP, 10 runs (7 atoms): 670 to 4,217 s each on 16 vCPUs (AMD EPYC, Intel Xeon).", "PBEsol relaxation of the crystal, in VASP (1 atoms): 78 s on 16 vCPUs (AMD EPYC).", "PBEsol single point of the closed cell, in VASP (7 atoms): 502 s on 16 vCPUs (AMD EPYC).", "PBEsol single point of a slab, in VASP, 2 runs (7 atoms): 397 to 809 s each on 16 vCPUs (AMD EPYC).", "PBEsol single point of a partly opened cut, in VASP (7 atoms): 550 s on 16 vCPUs (AMD EPYC).", "RPBE relaxation of the crystal, in VASP (1 atoms): 36 s on 16 vCPUs (AMD EPYC).", "RPBE single point of the closed cell, in VASP (7 atoms): 682 s on 16 vCPUs (AMD EPYC).", "RPBE single point of a slab, in VASP, 2 runs (7 atoms): 376 to 477 s each on 16 vCPUs (AMD EPYC).", "RPBE single point of a partly opened cut, in VASP (7 atoms): 340 s on 16 vCPUs (AMD EPYC).", "r²SCAN+rVV10 single point of the closed cell, in VASP (7 atoms): 1,383 s on 16 vCPUs (AMD EPYC).", "r²SCAN+rVV10 single point of a slab, in VASP, 2 runs (7 atoms): 723 to 839 s each on 16 vCPUs (AMD EPYC).", "r²SCAN+rVV10 single point of a partly opened cut, in VASP (7 atoms): 967 s on 16 vCPUs (Intel Xeon).", "a search of faces in a wider cell on the learned potential PET-MAD, 3 runs (14 to 28 atoms): 89 to 392 s each on 16 vCPUs (AMD EPYC, Intel Xeon).", "r²SCAN phonons and stiffness of the unstrained crystal, in VASP (32 atoms): 2,504 s on 32 vCPUs (Intel Xeon)."]}